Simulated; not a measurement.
{"formula": "Co2PtSe6", "space_group": "C2/m", "property": "relaxed structure and formation energy", "method": {"name": "r²SCAN+rVV10", "program": "dft", "known_error": "On layered crystals in our tests, it missed measured formation enthalpies by 0.08 eV per atom and volumes by 1.9% on average. Its competing phases and elements may have used any of our builds. Put on one zero, their energies agreed within 0.13 meV per atom in nine of ten, but about one magnetic run in fifty ended in another state."}, "notes": ["DFT took every step of the relaxation. No distortion of lower symmetry was looked for, except any that an order of spins or orbitals brings, so the crystal may be unstable against one.", "The values with spin–orbit coupling rest on a further run, with no atom moved. All the others leave it out.", "The hull is built from a list of measured and predicted phases of these elements, in the same method. Most of those were relaxed by a learned potential and then loosely by DFT, which in a few left the potential's cell as it was.", "In our tests the cohesive energies of 22 transition metals missed by 0.4 eV per atom on average, and a compound carries its elements' errors in proportion.", "The states at the Fermi level are averaged over about 0.1 eV.", "A label such as Se1 counts that element's sites, in the structure's order.", "The formation energy is relative to ferromagnetic fcc Co (lower in r²SCAN+rVV10 than its usual form), fcc Pt and trigonal Se.", "Our list of phases has no other structure of this formula, so none was compared."], "caution": "Some of these results are doubtful; see the notes after them.", "structure": {"cell": {"a": 14.952, "b": 3.528, "c": 6.882, "beta": 101.61}, "sites": [["Co", "4i", 0.3281, 0, 0.6521], ["Pt", "2a", 0, 0, 0], ["Se", "4i", 0.17, 0, 0.1124], ["Se", "4i", 0.1684, 0, 0.5742], ["Se", "4i", 0.4905, 0, 0.7435]], "relaxed_in": "r²SCAN+rVV10", "before_relaxation": {"source": "a calculated one from the Alexandria database", "space_group": "C2/m", "cell": {"a": 15.313, "b": 3.592, "c": 6.99, "beta": 102.47}, "sites": [["Co", "4i", 0.3267, 0, 0.6473], ["Pt", "2a", 0, 0, 0], ["Se", "4i", 0.1685, 0, 0.1196], ["Se", "4i", 0.1694, 0, 0.573], ["Se", "4i", 0.487, 0, 0.7453]]}}, "values": {"formation_energy_eV_per_atom": -0.312, "energy_above_hull_meV_per_atom": 78, "cohesive_energy_eV_per_atom": 3.9, "band_gap_eV": 0.0, "states_at_fermi_level_per_eV_per_atom": 0.5, "unenhanced_sommerfeld_coefficient_mJ_per_K2_per_mol_of_atoms": 1.17, "density_g_per_cm3": 7.35, "volume_Å3_per_atom": 19.76, "magnetic_order": "none", "formation_energy_with_spin_orbit_eV_per_atom": -0.313, "band_gap_with_spin_orbit_eV": 0.0, "states_at_fermi_level_with_spin_orbit_per_eV_per_atom": 0.51, "dimensions_of_bonding": 2, "is_polar": false, "nearest_neighbours_Å": {"Co–Se": 2.34, "Pt–Se": 2.48}, "neighbours": {"Co": "6 Se at 2.34 to 2.39 Å [CoSe₆ octahedron, angles 84 to 97°]", "Pt": "6 Se (4 at 2.48 and 2 at 2.50 Å) [PtSe₆ octahedron, angles 83 to 97°]", "Se1": "2 Co at 2.39 Å and 1 Pt at 2.50 Å", "Se2": "3 Co (1 at 2.34 and 2 at 2.36 Å)", "Se3": "1 Co at 2.38 Å and 2 Pt at 2.48 Å"}, "shortest_distances_of_other_pairs_Å": {"Co–Co": 3.31, "Pt–Pt": 3.53, "Co–Pt": 3.6}, "lowest_mixture_of_other_formulas": [{"formula": "CoSe2", "space_group": "Pnnm", "share_of_atoms": 0.667, "formation_energy_eV_per_atom": -0.363, "structure_is_from": "the Materials Project"}, {"formula": "PtSe2", "space_group": "P-3m1", "share_of_atoms": 0.333, "formation_energy_eV_per_atom": -0.443, "structure_is_from": "the Materials Project"}], "energy_above_that_mixture_meV_per_atom": 78, "lower_form_from_a_second_start": {"space_group": "C2/m", "cell": {"a": 11.836, "b": 3.582, "c": 7.965, "beta": 97.46}, "sites": [["Co", "4i", 0.3305, 0, 0.6623], ["Pt", "2a", 0, 0, 0], ["Se", "4i", 0.1994, 0, 0.1513], ["Se", "4i", 0.143, 0, 0.5228], ["Se", "4i", 0.5234, 0, 0.7906]]}}, "notes_on_the_results": {"notes": ["Through its 6 Se, Co shares edges with 4 Co and 2 Pt. Through its 6 Se, Pt shares edges with 4 Co and 2 Pt.", "The strongest bonds, judged by their lengths, form layers, and the shortest contact between those is Se–Se at 3.42 Å.", "Started from a learned potential's guess instead, DFT relaxes the crystal into another form, with space group C2/m and 18.60 Å³ per atom, which is 38 meV per atom lower, and which the energy above the hull doesn't count.", "Neighbours in that form: Co has 6 Se (1 at 2.35, 2 at 2.37 and 3 at 2.38 Å) [CoSe₆ octahedron, angles 82 to 98°]. Pt has 6 Se (4 at 2.49 and 2 at 2.51 Å) [PtSe₆ octahedron, angles 82 to 98°]. Se1 has 2 Co at 2.38 Å and 1 Pt at 2.51 Å. Se2 has 3 Co (1 at 2.35 and 2 at 2.37 Å). Se3 has 1 Co at 2.38 Å and 2 Pt at 2.49 Å. The shortest Co–Co distance is 3.50 Å, Pt–Pt 3.58 Å and Co–Pt 3.61 Å.", "In that form the strongest bonds, judged by their lengths, form layers, and the shortest contact between those is Se–Se at 3.25 Å.", "The other values and the later notes are of the crystal, and not of that form.", "No lower state came from starting with parallel or opposed spins."]}, "run_times": {"relaxation_and_ground_state": ["The learned potential PET-OMat, first guess at the structure, which DFT may not use (9 atoms): 12 s on 4 vCPUs (Intel Xeon).", "r²SCAN+rVV10 single point, 8 runs (9 atoms): from 13 s (200 k-points, light settings) to 21 s (60 k-points, spin-polarised) on 4 vCPUs, summing to 2.1 min.", "r²SCAN+rVV10 single point, 29 runs (spin-polarised, light settings): from 9 s (9 atoms, 200 k-points) to 60 s (18 atoms, 96 k-points) on 16 vCPUs (AMD EPYC), summing to 9.5 min.", "r²SCAN+rVV10 relaxation, 6 runs (9 atoms): from 10 s (96 k-points, 6 steps) to 33 s (576 k-points, 7 steps) on 16 vCPUs (AMD EPYC), summing to 2.0 min.", "r²SCAN+rVV10 single point with band energies (9 atoms, 288 k-points, bands at 348 k-points): 22 s on 16 vCPUs (AMD EPYC).", "r²SCAN+rVV10 single point with density of states (9 atoms, 120 k-points, 960-point k-mesh for the density of states): 15 s on 16 vCPUs (AMD EPYC).", "r²SCAN+rVV10+SOC single point with density of states (9 atoms, 120 k-points, 960-point k-mesh for the density of states): 51 s on 16 vCPUs (AMD EPYC).", "Together these used 3.6 vCPU-hours."]}}